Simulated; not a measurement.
{"formula": "CsRb2CrO4", "space_group": "I-42m", "property": "effective masses", "method": {"name": "r²SCAN+U without spin–orbit coupling or phonons, as the bare bands' conductivity masses, averaged over each edge's carriers at 300 K", "program": "The DFT code and BoltzTraP2 26.3.1"}, "notes": ["A carrier's mass is the harmonic mean over directions.", "The distance to the next band is the least at one k-point, among the states within 0.1 eV of the edge.", "A density-of-states mass is that of one band with both spins which would hold as many carriers.", "The moments are held in their order, which a real crystal may have lost at 300 K. Another order, even of nearly the same energy, can halve or double a heavy mass.", "These masses can depend strongly on the U, and with the same U two codes differed by a quarter in one of our tests. Real carriers in such a crystal may hop as small polarons, which are left out.", "Coordinates of k are in the reciprocal axes of the conventional cell.", "The remaining notes are on the crystal's structure and ground state.", "r²SCAN+U can choose the wrong magnetic order, or give one to a crystal that really has none."], "caution": "Some of these results are doubtful; see the notes after them.", "values": {"electron_mass_mₑ": 2.9, "electron_masses_by_direction_mₑ": {"in the ab plane": 2.5, "along c": 4.2}, "electron_density_of_states_mass_mₑ": 1.6, "effective_density_of_conduction_states_at_300_K_per_cm3": 5e+19, "conduction_bottom_at": "zone-boundary point k = (0, 0, 1)", "distance_to_the_next_conduction_band_of_its_spin_eV": 1.64, "distance_to_the_conduction_bottom_of_the_other_spin_eV": 0.85, "hole_mass_mₑ": 9.9, "hole_masses_by_direction_mₑ": {"in the ab plane": 12, "along c": 7.0}, "hole_density_of_states_mass_mₑ": 9.6, "effective_density_of_valence_states_at_300_K_per_cm3": 7.5e+20, "valence_top_at": "zone-boundary point k = (0.5, 0, 0.5)", "distance_to_the_next_valence_band_of_its_spin_eV": 2.19, "distance_to_the_valence_top_of_the_other_spin_eV": 2.36}, "structure": {"cell": {"a": 6.694, "c": 7.659}, "sites": [["Cs", "2a", 0, 0, 0], ["Rb", "4d", 0, 0.5, 0.25], ["Cr", "2b", 0, 0, 0.5], ["O", "8i", 0.1515, 0.1515, 0.3792]], "relaxed_in": "r²SCAN+U (U = 1 eV on Cr)", "starting_structure": "a calculated one from the Alexandria database"}, "ground_state": {"method": "r²SCAN+U", "program": "dft", "energy_above_hull_meV_per_atom": 46, "magnetic_order": "ferromagnetic", "kind_of_order_is_decided_in_this_method": false}, "notes_on_the_results": {"notes": ["The gap of these bands, 0.59 eV, is well under HSE06's, 2.33, but HSE06 can overstate the gaps of such compounds, so either may be the nearer.", "The real crystal may be a metal, without these band edges.", "The remaining notes are on the crystal's structure and ground state.", "The magnetic order is undecided, since the lowest states are too close to rank with confidence.", "The gap depends on the order: in r²SCAN+U and on the same k-points, another state, with opposed spins and no net moment, has a gap that is 0.09 eV wider.", "In our tests on oxides of tetravalent or pentavalent Cr, so narrow a gap in r²SCAN with a U was typically a quarter of HSE06's. So it may be several times too narrow, though the only one that we could set against measurement was too wide."], "on_the_method": {"known_error": "We have no test on magnets or on bands as narrow as its holes', whose masses depend strongly on the functional and the U, and whose real carriers often hop as small polarons."}}, "run_times": {"this_property": ["r²SCAN+U single point with band energies (8 atoms, 6×6×6 k-mesh, bands at 40 k-points, spin-polarised): 33 s on 4 vCPUs (Intel Xeon).", "r²SCAN+U single point with band energies, 3 runs (8 atoms, 6×6×6 k-mesh, spin-polarised): from 27 s (bands at 175 k-points) to 49 s (bands at 320 k-points) on 16 vCPUs (Intel Xeon), summing to 1.9 min.", "BoltzTraP2, band interpolation and Boltzmann transport (8 atoms, 2 bands, 175 irreducible k-points): 4 s on 4 vCPUs (AMD EPYC).", "Together these used 32 vCPU-minutes."]}}